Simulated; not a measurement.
{"formula": "C6H10Cl2N2", "space_group": "P-1", "property": "effective masses", "method": {"name": "r²SCAN+rVV10 without spin–orbit coupling or phonons, as the bare bands' conductivity masses, averaged over each edge's carriers at 300 K", "program": "The DFT code and BoltzTraP2 26.3.1"}, "notes": ["A carrier's mass is the harmonic mean over directions.", "The distance to the next band is the least at one k-point, among the states within 0.1 eV of the edge.", "Coordinates of k are in the reciprocal axes of the conventional cell.", "The remaining notes are on the crystal's structure and ground state.", "In a crystal of molecules, the gap in r²SCAN+rVV10 was typically 35 to 45% narrower than by G₀W₀ in our tests."], "structure": {"cell": {"a": 7.02, "b": 7.266, "c": 8.76, "alpha": 79.04, "beta": 70.16, "gamma": 69.4}, "sites": [["C", "2i", 0.2007, 0.1285, 0.0816], ["C", "2i", 0.2323, 0.1002, 0.3672], ["C", "2i", 0.2363, 0.0141, 0.236], ["C", "2i", 0.2612, 0.9833, 0.5061], ["C", "2i", 0.2675, 0.8115, 0.2508], ["C", "2i", 0.2947, 0.7013, 0.3923], ["H", "2i", 0.0371, 0.1513, 0.0829], ["H", "2i", 0.1064, 0.4248, 0.1325], ["H", "2i", 0.2042, 0.2569, 0.3651], ["H", "2i", 0.2326, 0.3798, 0.9356], ["H", "2i", 0.2586, 0.0404, 0.6127], ["H", "2i", 0.2693, 0.7401, 0.1522], ["H", "2i", 0.3046, 0.0444, 0.9768], ["H", "2i", 0.3101, 0.709, 0.6226], ["H", "2i", 0.3156, 0.545, 0.4136], ["H", "2i", 0.3727, 0.3201, 0.0714], ["N", "2i", 0.2311, 0.3248, 0.0542], ["N", "2i", 0.2909, 0.7893, 0.5148], ["Cl", "2i", 0.1493, 0.3879, 0.7116], ["Cl", "2i", 0.3656, 0.7048, 0.8513]], "relaxed_in": "r²SCAN+rVV10", "starting_structure": "a measured one from the Crystallography Open Database"}, "values": {"electron_mass_mₑ": 5.4, "electron_masses_by_direction_mₑ": {"at 5° from [10−1]": 3.3, "at 21° from [1−10]": 6.4, "at 9° from [111]": 11}, "electron_density_of_states_mass_mₑ": 5.3, "effective_density_of_conduction_states_at_300_K_per_cm3": 3.1e+20, "conduction_bottom_at": "zone-boundary point k = (0, 0.5, 0.5)", "distance_to_the_next_conduction_band_eV": 0.22, "hole_mass_mₑ": 15, "hole_masses_by_direction_mₑ": {"at 11° from [111]": 9.2, "at 19° from the normal to the ab plane": 19, "at 7° from [1−10]": 29}, "hole_density_of_states_mass_mₑ": 15, "effective_density_of_valence_states_at_300_K_per_cm3": 1.4e+21, "valence_top_at": "near k = (0, 0.25, −0.2)", "distance_to_the_next_valence_band_eV": 0.0}, "ground_state": {"method": "r²SCAN+rVV10", "program": "dft", "energy_above_hull_meV_per_atom": 167, "magnetic_order": "none"}, "notes_on_the_results": {"notes": ["The remaining notes are on the crystal's structure and ground state.", "Its volume ends 5% smaller than in the measured structure from which it began. The calculation leaves out thermal and zero-point expansion.", "Another structure of this formula, a measured one (COD 7101077) in space group P-1 too, made of separate Cl and C₆H₁₀N₂ groups whose atoms are bonded differently, lies 20 meV per atom below the crystal."], "on_the_method": {"known_error": "We have no test on crystals of molecules or on bands as narrow as its electrons' and holes', whose masses depend strongly on the functional, and whose real carriers often hop as small polarons."}}, "run_times": {"this_property": ["r²SCAN+rVV10 single point with band energies, 6 runs (40 atoms, 24 k-points): from 7 s (bands at 1 k-point) to 33 s (bands at 320 k-points) on 16 vCPUs (Intel Xeon), summing to 2.1 min.", "BoltzTraP2, band interpolation and Boltzmann transport (40 atoms, 10 bands, 336 irreducible k-points): 6 s on 4 vCPUs (AMD EPYC).", "Together these used 35 vCPU-minutes."]}}